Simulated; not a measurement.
{"formula": "CuNi(SO4)2", "space_group": "P2_1/c", "property": "magnetic ground state among collinear orders", "method": {"name": "r²SCAN+U (U = 3 eV on Cu and 2.4 eV on Ni)", "program": "dft", "known_error": "On oxides and halides with a U in our tests, it told rightly whether a magnet has a net moment or is an antiferromagnet in 158 of 184, missed measured ordered moments by 0.3 μB on average, and gave an order to 10 of 11 that really have none. Its competing phases and elements may have used one too. Put on one zero, their energies agreed within 0.13 meV per atom in nine of ten, but about one magnetic run in fifty ended in another state."}, "notes": ["The moments are spins alone, and a site's is that within a sphere whose radius is about 0.4 of its atom's shortest bond.", "In our tests on ten oxides and oxychlorides of divalent Cu, the gap in r²SCAN with a U missed measured ones by 0.4 eV on average, and was from 1.0 too narrow to 0.4 too wide.", "Where Cu is beyond divalent, the gap and the moments can be false: r²SCAN with a U gave both to LaCuO₃, whose films are paramagnetic metals (Wang et al., arXiv:2504.07369, 2025)."], "caution": "Some of these results are doubtful; see the notes after them.", "structure": {"cell": {"a": 4.821, "b": 8.432, "c": 7.878, "beta": 122.42}, "sites": [["Cu", "2a", 0, 0, 0], ["Ni", "2d", 0.5, 0, 0.5], ["S", "4e", 0.1924, 0.1819, 0.7276], ["O", "4e", 0.1218, 0.6371, 0.951], ["O", "4e", 0.1906, 0.1385, 0.2446], ["O", "4e", 0.244, 0.1194, 0.9167], ["O", "4e", 0.4705, 0.1328, 0.7118]], "relaxed_in": "r²SCAN+U (U = 3 eV on Cu and 2.4 eV on Ni)", "starting_structure": "a guess, made by putting other elements into another crystal's structure, and relaxing or resizing it with learned potentials"}, "values": {"magnetic_order": "antiferromagnetic", "kind_of_order_is_decided_in_this_method": true, "net_moment_μB_per_formula_unit": 0.0, "site_moments_μB": {"Cu": [0.75, -0.75], "Ni": [1.73, -1.73]}, "list_of_orders": [{"order": "the ground state's order (spins opposed in all of the Cu–Ni pairs at 3.34 Å, none of the Cu–Cu pairs at 4.82 Å and none of the Cu–Ni pairs at 4.86 Å)", "energy_meV_per_magnetic_atom": -10.7}, {"order": "spins opposed in all of the Cu–Ni pairs at 3.34 Å, none of the Cu–Cu pairs at 4.82 Å and half of the Cu–Ni pairs at 4.86 Å", "energy_meV_per_magnetic_atom": -8.5}, {"order": "spins opposed in half of the Cu–Ni pairs at 3.34 Å, all of the Cu–Cu pairs at 4.82 Å and half of the Cu–Ni pairs at 4.86 Å", "energy_meV_per_magnetic_atom": -8.0}, {"order": "Cu opposed to Ni (spins opposed in all of the Cu–Ni pairs at 3.34 Å, none of the Cu–Cu pairs at 4.82 Å and all of the Cu–Ni pairs at 4.86 Å)", "energy_meV_per_magnetic_atom": -6.2}, {"order": "parallel spins", "energy_meV_per_magnetic_atom": 0}]}, "ground_state": {"method": "r²SCAN+U", "program": "dft", "energy_above_hull_meV_per_atom": 0}, "notes_on_the_results": {"notes": ["By their coarse meshes of k-points, the list's energies can be several meV off.", "Spins are opposed in all of the Cu–Ni pairs at 3.34 Å and in none of the Cu–Cu pairs at 4.82 Å. The spins form alternating (001) layers, 3.3 Å apart.", "This is the lowest state found from 20 collinear starts. The list's distances and energies, per Cu or Ni atom, are from rougher runs with fewer k-points, on the structure relaxed from parallel spins. With the full k-points, and relaxed only where that promised a gain, this state lies 10.7 meV per Cu or Ni atom below parallel spins. Relaxing this order promised next to no gain, so its structure is the one to which the parallel start relaxed. The list leaves out further states, from −6.4 up.", "The electrons with a U may settle in several states, and this is the lowest that a search found in this cell."]}}